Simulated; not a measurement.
{"formula": "BiSb3Te6", "space_group": "R3m", "property": "electronic permittivity and Born charges", "method": {"name": "HSE06 perturbation theory, with the ions held, on the structure from r²SCAN+rVV10", "program": "dft", "known_error": "In our tests of HSE06 on 19 crystals without moments, the electronic permittivity was typically 2% from the measured one, and at worst 35% too low."}, "notes": ["The structure's stability wasn't tested in HSE06.", "The remaining notes are on the crystal's structure and ground state.", "The ground state's two gaps alone don't show whether spin–orbit coupling has inverted the bands.", "Without spin–orbit coupling, the gap in r²SCAN+rVV10 of a compound of Pb, Bi or Po can be far wider than the real one, as it is in PbTe and Bi₂Te₃.", "With spin–orbit coupling a gap in r²SCAN+rVV10 is usually too narrow, unless the bands are inverted, so it needn't be nearer the real one than the gap without."], "caution": "Some of these results are doubtful; see the notes after them.", "structure": {"cell": {"a": 4.309, "c": 62.289}, "sites": [["Bi", "3a", 0, 0, 0], ["Sb", "3a", 0, 0, 0.1035], ["Sb", "3a", 0, 0, 0.5], ["Sb", "3a", 0, 0, 0.6017], ["Te", "3a", 0, 0, 0.1937], ["Te", "3a", 0, 0, 0.2999], ["Te", "3a", 0, 0, 0.4098], ["Te", "3a", 0, 0, 0.6949], ["Te", "3a", 0, 0, 0.8017], ["Te", "3a", 0, 0, 0.9081]], "relaxed_in": "r²SCAN+rVV10", "starting_structure": "a calculated one from the Materials Project"}, "values": {"electronic_permittivity": null, "refractive_index": null, "principal_refractive_indices": null, "birefringence": null, "reflectance_below_the_gap": null, "electronic_polarisability_Å3_per_formula_unit": null, "electronic_permittivity_tensor": null, "born_charges_e": null}, "ground_state": {"method": "r²SCAN+rVV10", "program": "dft", "energy_above_hull_meV_per_atom": 0, "magnetic_order": "none"}, "notes_on_the_results": {"notes": ["The numbers that follow are only as calculated, and are too unsure to count as results. The response to a field didn't converge with the k-points of our usual mesh, and no finer one was run.", "Electronic permittivity ε∞, with the ions held: 31.80 in the plane of a and b and 18.35 along c, with a mean of 27.32. Well below the gap and above the vibrations, the mean gives a refractive index of 5.226, and the birefringence is 1.356, with the lower index for a field along c.", "Born charges in e, as means over directions, with their range over an element's sites: Bi +6.34, Sb +6.82 to +7.15, Te −6.07 to −3.62.", "Where the gap without exact exchange is narrow or closed, as it is here, HSE06's electronic permittivity can be far off.", "Spin–orbit coupling more than halves the gap in r²SCAN+rVV10, so these values, which leave it out, may be far off."]}, "run_times": {"this_property": ["HSE06 single point (10 atoms, 25 k-points): 47 s on 16 vCPUs (AMD EPYC).", "HSE06 DFPT permittivity and Born charges with their ground state (10 atoms, 25 k-points): 8.8 min on 32 vCPUs (AMD EPYC).", "Together these used 4.9 vCPU-hours."]}}